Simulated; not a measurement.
{"formula": "In2Sn2O7", "space_group": "Fd-3m", "property": "Seebeck coefficient against doping and temperature", "of": {"carriers": "holes"}, "method": {"name": "Boltzmann equation at a constant relaxation time, on HSE06's bands with spin–orbit coupling, as our own script fitted them to its levels and r²SCAN's", "program": "The DFT code and BoltzTraP2 26.3.1", "known_error": "In our only tests with gaps over 1 eV in r²SCAN, on three oxides and TiCoSb, whose gaps reach 2.2 eV, it fell short of all 14 measured coefficients, typically by a third."}, "notes": ["BoltzTraP2 interpolated the bands from 48 k-points that symmetry leaves distinct, and misses further points near the edges by about 2 meV.", "Each mass is that of one parabolic band with as many holes and the same conductivity or Seebeck coefficient.", "While one sign of carrier conducts, the coefficient depends on how the relaxation time changes with energy, and not on its length. The second set of values has scattering in proportion to the density of states, which in doped crystals missed measurements by more, nearly always falling short, and sometimes had the wrong sign.", "Doping only moves the Fermi level in the static crystal's bands, which is crude at 10²¹ per cm³. Phonon drag and polarons are left out, and whether the crystal can be so doped or so heated isn't calculated.", "The remaining notes are on the crystal's structure and ground state.", "The gap of an oxide of Zn, Cd, In or tetravalent Sn in r²SCAN is often half the real one."], "caution": "Some of these results are doubtful; see the notes after them.", "values": {"net_doping_per_cm3": [1e+18, 1e+19, 1e+20, 1e+21], "seebeck_coefficient_microvolt_per_K": {"300 K": [653, 455, 265, 101], "600 K": [746, 548, 351, 164], "900 K": [794, 595, 397, 205]}, "seebeck_coefficient_with_scattering_by_density_of_states_microvolt_per_K": {"300 K": [540, 346, 184, 68], "600 K": [674, 477, 284, 114], "900 K": [731, 533, 336, 149]}, "conductivity_over_relaxation_time_1e18_per_ohm_m_s": {"300 K": [0.018, 0.18, 1.8, 18], "600 K": [0.018, 0.18, 1.8, 17], "900 K": [0.016, 0.16, 1.6, 15]}, "fermi_level_below_the_valence_band_top_eV": {"300 K": [-0.11, -0.05, 0.01, 0.12], "600 K": [-0.3, -0.18, -0.06, 0.09], "900 K": [-0.51, -0.33, -0.15, 0.05]}, "conductivity_mass_in_electron_masses": {"300 K": [1.6, 1.6, 1.6, 1.5], "600 K": [1.6, 1.6, 1.6, 1.6], "900 K": [1.8, 1.8, 1.8, 1.9]}, "seebeck_mass_in_electron_masses": {"300 K": [3.4, 3.5, 3.6, 3.7], "600 K": [3.5, 3.5, 3.5, 3.5], "900 K": [3.4, 3.4, 3.4, 3.3]}, "highest_power_factor_over_relaxation_time_1e10_W_per_m_K2_s": {"300 K": 19, "600 K": 46, "900 K": 63}, "doping_at_that_power_factor_per_cm3": {"300 K": 7e+20, "600 K": 1e+21, "900 K": 1e+21}, "seebeck_coefficient_at_that_power_factor_microvolt_per_K": {"300 K": 124, "600 K": 164, "900 K": 205}, "gap_of_these_bands_eV": 1.96}, "structure": {"origin_choice": 2, "cell": {"a": 10.235}, "sites": [["In", "16c", 0, 0, 0], ["Sn", "16d", 0.5, 0.5, 0.5], ["O", "8a", 0.125, 0.125, 0.125], ["O", "48f", 0.4087, 0.125, 0.125]], "relaxed_in": "r²SCAN", "starting_structure": "a calculated one from the Alexandria database"}, "ground_state": {"method": "r²SCAN", "program": "dft", "energy_above_hull_meV_per_atom": 100, "magnetic_order": "none"}, "notes_on_the_results": {"notes": ["The bands are r²SCAN's, corrected by a fit to HSE06's own levels at 33 k-points. Near the edges the fit misses a point that is left out of it by about 2 meV, on average.", "The bands have a gap of 1.96 eV, against a gap of 1.07 eV in r²SCAN with spin–orbit coupling.", "Within 0.3 eV of their top, the valence bands have maxima at Γ (one valley) and at Γ (one valley, shared by 2 bands, 0.03 eV lower).", "The highest power factor is sought among the dopings of 10¹⁷ to 10²¹ per cm³ that give the coefficient the carriers' own sign, and leave the Fermi level within 0.5 eV of the gap. At 600 and 900 K it is still rising at one of those limits."]}, "run_times": {"this_property": ["r²SCAN+SOC single point with band energies, 5 runs (22 atoms, 4×4×4 k-mesh): from 10 s (bands at 2 k-points) to 25 s (bands at 22 k-points) on 16 vCPUs (Intel Xeon), summing to 86 s.", "Gaussian-process model of a hybrid's correction to the bands, 3 runs: 1 s each on 4 vCPUs (AMD EPYC), summing to 3 s.", "HSE06+SOC single point with band energies, 4 runs (22 atoms, 16 k-points, light settings): from 91 s (bands at 6 k-points) to 1.7 min (bands at 9 k-points) on 32 vCPUs (Intel Xeon), summing to 6.5 min.", "BoltzTraP2, band interpolation and Boltzmann transport (22 atoms, 11 bands, 48 irreducible k-points): 4 s on 4 vCPUs (AMD EPYC).", "BoltzTraP2, band interpolation and search for valleys (22 atoms, 11 bands, 48 irreducible k-points): 4 s on 4 vCPUs (AMD EPYC).", "Together these used 3.9 vCPU-hours."]}}